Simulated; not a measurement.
{"formula": "MgNiRhAl", "space_group": "F-43m", "property": "plasma frequency and Fermi velocity", "method": {"name": "r²SCAN", "program": "The DFT code and BoltzTraP2 26.3.1", "known_error": "In our tests on 28 metals, its plasma frequencies missed the measured ones by 13% in the median and were mostly too high, most of all in the magnets Fe and FeSn, at 1.7 and 2.6 times the measured."}, "notes": ["BoltzTraP2 interpolated the bands from 145 irreducible k-points. The sums over the Fermi surface are at 300 K, without spin–orbit coupling. The plasma frequency is Drude's, unscreened. All electrons are taken to have one mean free path λ, which isn't calculated. Correlations that make electrons heavier are left out."], "values": {"plasma_frequency_eV": 5.43, "rms_fermi_velocity_1e5_m_per_s": 5.89, "resistivity_times_mean_free_path_1e-16_ohm_m2": 12.1}, "structure": {"cell": {"a": 5.954}, "sites": [["Mg", "4a", 0, 0, 0], ["Ni", "4c", 0.25, 0.25, 0.25], ["Rh", "4d", 0.75, 0.75, 0.75], ["Al", "4b", 0.5, 0.5, 0.5]], "relaxed_in": "r²SCAN", "starting_structure": "a calculated one from the Open Quantum Materials Database"}, "ground_state": {"method": "r²SCAN", "program": "dft", "energy_above_hull_meV_per_atom": 34, "magnetic_order": "none"}, "notes_on_the_results": {"notes": ["On their own k-mesh, these sums have 0.43 states per eV and atom at the Fermi level."]}, "run_times": {"this_property": ["r²SCAN single point with band energies, 3 runs (4 atoms, 1,024 k-points): from 7 s (bands at 56 k-points) to 12 s (bands at 320 k-points) on 4 vCPUs (AMD EPYC), summing to 29 s.", "BoltzTraP2, band interpolation and Boltzmann transport, 2 runs (4 atoms, 3 bands): 11 s (56 irreducible k-points) and 11 s (145 irreducible k-points) on 4 vCPUs (AMD EPYC).", "Together these used 3.4 vCPU-minutes."]}}